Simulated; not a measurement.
{"formula": "Ho2SiO4Se", "space_group": "Pbcm", "property": "dielectric response", "method": {"name": "r²SCAN perturbation theory, at 0 K", "program": "our DFT code", "known_error": "In our tests against measurements, in r²SCAN, electronic permittivities of main-group and closed-shell compounds were typically 4% too high (65 crystals), and static ones under 20 were 4% off (85, mostly measured at room temperature); in oxides with 4f in the core, three electronic ones were within 7% and four static ones under 30 were 1 to 22% off."}, "notes": ["The indices and the reflectance, at normal incidence, hold well below the gap and above the vibrations, and the polarisability is by Clausius and Mossotti's relation. A single permittivity is a mean over directions, and the single index and the reflectance follow from the mean electronic permittivity. The principal indices are listed lowest first, and the birefringence is their spread.", "Tensors have x along a and y in the plane of a and b, and a Born tensor is that of the atom at its site's listed position, with a row for each direction of the field. An element's sites are numbered in the structure's order.", "The listed frequencies are harmonic, at Γ and transverse, with each degenerate set given once. Stability away from Γ wasn't calculated.", "The remaining notes are on the crystal's structure and ground state.", "Ho is calculated as trivalent, with its 4f electrons held in the core, so their moment and levels are left out. Its PAW file is pslibrary's, regenerated with an added f projector that was set by agreement with VASP.", "The gap in r²SCAN is usually too narrow, but the 4f levels that are left out, above all Pr's and Tb's, can really lie inside a wide gap, and make the real one narrower still."], "values": {"static_permittivity": 18.7, "electronic_permittivity": 4.77, "ionic_permittivity": 13.9, "refractive_index": 2.18, "principal_refractive_indices": [2.173, 2.179, 2.2], "birefringence": 0.027, "reflectance_below_the_gap": 0.138, "electronic_polarisability_Å3_per_formula_unit": 14.7, "static_permittivity_tensor": [[14.8, 0, 0], [0, 16.3, 0], [0, 0, 24.9]], "electronic_permittivity_tensor": [[4.75, 0, 0], [0, 4.84, 0], [0, 0, 4.72]], "born_charges_e": [{"site": "Ho1", "mean": 4.03, "tensor": [[3.78, 0, 0], [0, 4.1, -0.01], [0, 0.22, 4.22]]}, {"site": "Ho2", "mean": 3.95, "tensor": [[4.2, -0.22, 0], [-0.11, 4.09, 0], [0, 0, 3.57]]}, {"site": "Si", "mean": 3.39, "tensor": [[3.76, 0, 0], [0, 2.76, -0.05], [0, -0.21, 3.64]]}, {"site": "O1", "mean": -2.31, "tensor": [[-2.12, -0.23, -0.06], [-0.32, -2.53, 0.21], [-0.07, 0.15, -2.29]]}, {"site": "O2", "mean": -2.31, "tensor": [[-2.63, -0.33, 0.05], [-0.21, -1.92, 0.12], [-0.01, 0.06, -2.39]]}, {"site": "Se", "mean": -2.13, "tensor": [[-2.24, 0.36, 0], [0.41, -2.06, 0], [0, 0, -2.08]]}], "infrared_active_frequencies_cm-1": [49, 66, 98, 101, 104, 116, 126, 127, 137, 162, 169, 178, 223, 234, 249, 256, 279, 289, 300, 327, 373, 383, 401, 417, 443, 528, 536, 539, 552, 838, 855, 869, 931, 949, 980], "permittivity_that_each_adds": [2.32, 1.38, 0.25, 0.95, 0.06, 0.3, 0.0, 2.85, 0.29, 0.54, 0.01, 0.66, 0.1, 1.1, 0.62, 0.38, 0.08, 0.72, 0.01, 0.04, 0.01, 0.01, 0.0, 0.19, 0.18, 0.13, 0.18, 0.0, 0.03, 0.1, 0.01, 0.14, 0.08, 0.16, 0.03], "other_optical_frequencies_cm-1": [59, 66, 69, 76, 88, 96, 106, 108, 117, 120, 123, 132, 133, 136, 141, 144, 151, 161, 164, 175, 182, 236, 238, 248, 259, 261, 268, 275, 281, 283, 301, 325, 326, 334, 356, 363, 363, 387, 451, 454, 464, 471, 514, 522, 567, 570, 571, 593, 840, 848, 854, 856, 881, 935, 939, 942, 945, 948], "highest_polar_longitudinal_frequency_cm-1": 1004}, "structure": {"cell": {"a": 5.971, "b": 6.891, "c": 10.724}, "sites": [["Ho", "4c", 0.1079, 0.25, 0], ["Ho", "4d", 0.3684, 0.5283, 0.25], ["Si", "4c", 0.6125, 0.25, 0], ["O", "8e", 0.2236, 0.5682, 0.0319], ["O", "8e", 0.4451, 0.2407, 0.6208], ["Se", "4d", 0.0756, 0.8731, 0.25]], "relaxed_in": "r²SCAN", "starting_structure": "a calculated one from the Materials Project"}, "ground_state": {"method": "r²SCAN", "program": "our DFT code", "energy_above_hull_meV_per_atom": 0, "magnetic_order_without_4f_moments": "none"}, "notes_on_the_results": {"notes": ["Of the 13.9 that the ions add to the mean permittivity, 2.85 comes from the vibration at 127 cm⁻¹ (kinetic energy 62% Se and 31% Ho), 2.32 from that at 49 cm⁻¹ (85% Ho) and 1.38 from that at 66 cm⁻¹ (56% Ho and 43% Se). The polar vibrations' mean frequency, weighted by what each adds and taken over inverse squares, is 90 cm⁻¹.", "The lowest optical vibration's kinetic energy is 85% Ho, and the highest one's 55% O and 45% Si.", "The structure's symmetry forbids piezoelectricity."]}, "run_times": {"this_property": ["Our DFT code, r²SCAN DFPT Γ-point phonons, permittivity and Born charges with their ground state (32 atoms, 24 k-points, 192-point k-mesh for the field's response in a reduced basis): 20 min on 16 vCPUs (Intel Xeon)."]}}